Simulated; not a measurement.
{"formula": "Tl4CeBi3S8", "space_group": "R-3m", "property": "band gap", "method": {"name": "HSE06, without phonons or spin–orbit coupling", "program": "dft", "known_error": "We have no test on such magnets, and in our tests on 44 magnetic insulators of 3d metals HSE06 missed the measured gap by 0.7 eV on average."}, "notes": ["Spin–orbit coupling, which is left out, may narrow or close this gap.", "In our tests on 266 insulators with bismuth, it took 0.45 eV off the gap in the median, and up to 1.7.", "HSE06 with spin–orbit coupling isn't set up here for magnets.", "The remaining notes are on the crystal's structure and ground state.", "r²SCAN leaves the 4f electron of trivalent Ce at the Fermi level, which can make an insulator a metal. A partly filled 4f shell has several states in r²SCAN, and a calculation can end in one that is up to 0.1 eV per atom above the lowest.", "r²SCAN+rVV10 can choose the wrong magnetic order, or give one to a crystal that really has none."], "caution": "The crystal's structure or ground state is in some doubt; see the notes after the results.", "values": {"band_gap_eV": 1.15, "gap_type": null, "least_direct_gap_eV": null, "band_gap_with_spin_orbit_eV": null}, "structure": {"cell": {"a": 8.241, "c": 22.105}, "sites": [["Tl", "3a", 0, 0, 0], ["Tl", "9e", 0.5, 0, 0], ["Ce", "3b", 0, 0, 0.5], ["Bi", "9d", 0.5, 0, 0.5], ["S", "6c", 0, 0, 0.2375], ["S", "18h", 0.167, 0.833, 0.5701]], "relaxed_in": "r²SCAN+rVV10", "starting_structure": "a calculated one from the Alexandria database"}, "ground_state": {"method": "r²SCAN+rVV10", "program": "dft", "energy_above_hull_meV_per_atom": 0, "band_gap_eV": 0.1, "band_gap_with_spin_orbit_eV": 0.0, "magnetic_order": "antiferromagnetic", "kind_of_order_is_decided_in_this_method": false}, "notes_on_the_results": {"notes": ["Whether the gap is direct is left open, since the calculated cell, of 32 atoms, is nearly 8 copies of a smaller one, whose bands it folds together.", "The remaining notes are on the crystal's structure and ground state.", "The magnetic order is undecided, since the lowest states are too close to rank with confidence. The spins lie 8.2 Å or more apart and hardly couple, so they would be paramagnetic at all but the lowest temperatures."]}, "run_times": {"this_property": ["HSE06 single point with band energies (32 atoms, 15 k-points, bands at 7 k-points, spin-polarised): 32 min on 32 vCPUs (Intel Xeon)."]}}